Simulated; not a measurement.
{"formula": "ScRu2RhC", "space_group": "P4/mmm", "property": "orbital make-up of the electronic states", "method": {"name": "r²SCAN, with Löwdin's projections of the states", "program": "our DFT code", "known_error": "In our tests on 61 crystals, our DFT code and VASP agreed within 0.05 eV on a centre and 1 point on a share nine times in ten, but another choice of orbitals often changes a share by 10 to 60% of itself, and typically moves a centre by 0.1 eV, or by 0.3 for an early metal's d and 0.7 for a metal's p."}, "notes": ["Our DFT code projects the states on free atoms' orbitals, made orthogonal by Löwdin's method, and our own script averages over energy, so counts and shares are approximate.", "A shell's centre is the mean energy of the middle 80% of its filled states, over all its element's atoms, and its marks are the means around their 10% and 90% points. Its count includes its share of the bonds, so a formally empty shell has one too.", "Energies are from the Fermi level, and states are counted down to −12 eV, or −17 for Sc 3d and C 2p. A shell may have gaps between its marks, so its centre is a mean and needn't be a level. Weight in a distant band can pull a mark far out, and the centre too.", "Densities of states are of both spins, and are converged to about 5%, except beside narrow peaks and in dips. Those at the Fermi level are averaged over about 0.1 eV, so beside a steep edge they take in its tail.", "The rest of the states lies in shells that aren't named, such as most elements' outer s, or in no orbital, as between the atoms. Most metals' empty p shells aren't projected on, so their neighbours' counts and shares take in part of that weight.", "The d shell of Sc is wide enough to take in part of the neighbours' states, so its weight in the filled states and at the Fermi level can be too high."], "structure": {"cell": {"a": 4.067, "c": 4.034}, "sites": [["Sc", "1a", 0, 0, 0], ["Ru", "2e", 0, 0.5, 0.5], ["Rh", "1c", 0.5, 0.5, 0], ["C", "1d", 0.5, 0.5, 0.5]], "relaxed_in": "r²SCAN", "starting_structure": "a calculated one from the Alexandria database"}, "values": {"filled_shells": {"Sc 3d": {"electrons_per_atom": 1.7, "centre_eV": -2.4, "lower_mark_eV": -4.5, "upper_mark_eV": -0.7}, "Ru 4d": {"electrons_per_atom": 7.1, "centre_eV": -2.55, "lower_mark_eV": -5.5, "upper_mark_eV": -0.8}, "Rh 4d": {"electrons_per_atom": 8.0, "centre_eV": -3.22, "lower_mark_eV": -5.9, "upper_mark_eV": -1.2}, "C 2p": {"electrons_per_atom": 3.2, "centre_eV": -5.85, "lower_mark_eV": -7.6, "upper_mark_eV": -2.7}}, "states_at_the_fermi_level_per_eV_per_atom": 0.37, "mean_states_per_eV_per_atom_in_ranges_from_the_fermi_level": {"−1.5 to 0 eV": 0.91, "−0.3 to 0 eV": 0.35, "0 to 0.3 eV": 0.42, "0 to 1.5 eV": 0.35}, "shares_at_the_fermi_level_percent": {"Ru 4d": 71, "Rh 4d": 18, "Sc 3d": 3, "C 2p": 1, "the rest": 7}, "states_at_the_fermi_level_per_eV_per_atom_of_its_element": {"Sc 3d": 0.05, "Ru 4d": 0.66, "Rh 4d": 0.34, "C 2p": 0.024}}, "ground_state": {"method": "r²SCAN", "program": "our DFT code", "energy_above_hull_meV_per_atom": 35, "magnetic_order": "none"}, "notes_on_the_results": {"notes": ["Within 1.5 eV of the Fermi level the density of states, per eV and atom and averaged over about 0.1 eV, is highest (1.41) at −0.85 eV. Within 1.5 eV of the Fermi level it is lowest (0.095) at +0.90 eV."]}, "run_times": {"this_property": ["Our DFT code, r²SCAN single point with density of states (5 atoms, 9×9×9 k-mesh, 16×16×16 k-mesh for the density of states): 24 s on 4 vCPUs (AMD EPYC)."]}}